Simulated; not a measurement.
{"formula": "Rh3In3Sn", "space_group": "R-3m", "property": "optical response and colour of a metal", "method": {"name": "r²SCAN", "program": "dft", "known_error": "In our tests on 21 metals, its reflectance near 633 nm missed the measured one by 4 percentage points in the median, but by 19 to 28 in copper, TiN and AuAl₂, and in an earlier test by 38 in VN."}, "notes": ["The spectrum is that of independent particles, without local fields or spin–orbit coupling. The free electrons' damping isn't calculated, but taken as 0.1 eV. The transitions between bands are smeared by 0.1 eV, and their lifetimes, which would smooth peaks and dips, are left out.", "A reflectance is a flat surface's at normal incidence, and the colour is that of its mirror reflection in daylight. They and ε are means over polarisations. The film is free-standing and has that mean ε, and the sunlight is AM1.5G. The sphere is far smaller than the wavelength, and a value for a range is a mean over photon energy.", "The lowest plasmon is taken as the first energy at which ε₁ rises through zero with an ε₂ under 2, or under 5 if that zero is sharp. The strongest peak of energy loss can lie far higher. Over 8 eV ε₁ often grazes zero, so the plasmon can be many eV wide, and another zero could have counted. Its energy hasn't been tested against measurement."], "values": {"unscreened_plasma_energy_of_free_electrons_eV": 4.6, "least_unscreened_plasma_energy_over_polarisations_eV": 4.42, "polarisation_of_plasmon_and_onset": "none, as they are those of the mean ε", "lowest_plasmon_eV": 12.53, "interband_onset_eV": null, "reflectance_percent": {"450 nm": 41, "550 nm": 51, "633 nm": 53, "650 nm": 53}, "permittivity_at_633_nm": {"ε1": -3.4, "ε2": 13}, "interband_ε2": {"0.5 eV": 77, "0.75 eV": 58, "1 eV": 18, "1.25 eV": 12, "1.5 eV": 13, "2 eV": 13, "3 eV": 6.2, "5 eV": 11}, "plasmonic_quality_−ε1/ε2_at_633_nm": 0.25, "colour_CIELAB": {"L*": 76, "a*": -3, "b*": 10, "C*": 11}, "sunlight_absorbed_by_an_opaque_piece_percent": 41, "daylight_through_a_10_nm_film_percent": 35, "width_of_hyperbolic_range_eV": 0.0, "absorption_of_a_small_sphere_in_water_um2_per_um3": {"400 to 700 nm": 26, "700 to 1350 nm": 7.7}, "mean_interband_ε2_from_800_to_2500_nm": 33}, "structure": {"cell": {"a": 8.975, "c": 5.567}, "sites": [["Rh", "9d", 0.5, 0, 0.5], ["In", "9e", 0.5, 0, 0], ["Sn", "3a", 0, 0, 0]], "relaxed_in": "r²SCAN", "starting_structure": "a calculated one from the Alexandria database"}, "ground_state": {"method": "r²SCAN", "program": "dft", "energy_above_hull_meV_per_atom": 73, "magnetic_order": "none"}, "notes_on_the_results": {"notes": ["The free electrons' plasma energy is 4.60 eV (4.7 across c and 4.4 along c). The mean ε₁ first rises through zero at 2.93 eV, but with an ε₂ of 6.4 that is too damped to count as a plasmon. The lowest zero that is sharp, or has little loss, is the plasmon at 12.53 eV.", "Up to 8 eV, the mean ε₂ of the transitions between bands has a local peak of 12 at 5.2 eV. It is already over 1 at 0.3 eV, the lowest energy that is looked at, so no onset is given. A clear window, in which it stays under 1 just above the plasmon, is looked for only where the plasmon lies under 5 eV.", "Between 0.5 and 5 eV, a small sphere of it in water absorbs with its most prominent peak at 2.86 eV, where its cross-section for each volume is 38 μm² per μm³ and ε is −1.1 + 7.0i for the polarisation that absorbs most. The sphere's plasmon needs ε₁ near −3.5 and a small ε₂.", "From 5.89 eV to 6.02 eV, ε₁ is negative for one polarisation and positive for another, and that is the widest of several such stretches. But to count as hyperbolic it has to be larger in size than ε₂ in both, and no such range is 0.05 eV wide. Within that stretch it comes nearest at 5.97 eV, where ε is −0.51 + 11i across c and 0.53 + 10i along c."]}, "run_times": {"this_property": ["r²SCAN single point with independent-particle optics (7 atoms, 8×8×8 k-mesh, 108 bands, k·p interpolation between the k-points): 72 s on 4 vCPUs (Intel Xeon)."]}}